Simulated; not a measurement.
{"formula": "Mo2C", "space_group": "Pbcn", "property": "dilute substitutional solute", "of": {"solute": "O", "on_the_site_of": "C"}, "method": {"name": "r²SCAN supercell, relaxed in a fixed cell and corrected for its strain", "program": "dft", "known_error": "In pure non-magnetic metals, plain r²SCAN missed 22 measured heats of solution by 0.13 eV on average and up to 0.5, 32 changes of volume by 0.6 Å³ and up to 3.8, with transition metals' the worst, and 18 bindings with a vacancy by 0.07 eV and up to 0.2, and all three heats at saturation were 0.3 to 0.7 eV too high; no compound was checked."}, "notes": ["One atom of O took the place of one of C in a supercell of 48 atoms that repeats every 9.3 Å, and the atoms were relaxed in the fixed cell.", "No site between the atoms was calculated. Each relaxation kept its starting symmetry, so a lower form with less would have been missed. Zero-point motion and the entropy of vibrations are left out."], "values": {"replaces": "C", "heat_of_solution_from_its_element_eV": -1.27, "chemical_potential_of_the_replaced_atom_for_that_heat_from_its_element_eV": -0.4, "heat_of_solution_at_saturation_eV": 1.9, "change_of_volume_Å3_per_solute_atom": 0.2}, "structure": {"cell": {"a": 4.721, "b": 6.053, "c": 5.211}, "sites": [["Mo", "8d", 0.2456, 0.1223, 0.0797], ["C", "4c", 0, 0.3778, 0.25]], "relaxed_in": "r²SCAN", "starting_structure": "a calculated one from the Materials Project"}, "ground_state": {"method": "r²SCAN", "program": "dft", "energy_above_hull_meV_per_atom": 0, "magnetic_order": "none"}, "notes_on_the_results": {"notes": ["Its heat of solution on C is −1.27 eV, counted from O₂ molecules, so dissolving it gives off heat. That is for the growth of the host that favours the solute most, with a chemical potential, counted from the element at 0 K, of −0.40 eV for C, in equilibrium with elemental Mo. At saturation the heat on C is 1.90 eV, with chemical potentials, counted from the elements at 0 K, of −3.16 eV for O and −0.40 eV for C, in equilibrium with elemental Mo and solid MoO₂ from the Materials Project. The higher that is, the less dissolves there. The other elements' sites weren't calculated, and may be cheaper.", "Relaxing moves the nearest atoms: 6 Mo by 0.04 Å outwards on average. By the cell's stress and the host's bulk modulus, each atom of O would hardly change the crystal's volume, by 0.2 Å³. No moment was put on the solute."]}, "run_times": {"this_property": ["Choice of a supercell: 1 s on 16 vCPUs (Intel Xeon).", "r²SCAN single point, 2 runs: 49 s (12 atoms, 1,024 k-points) and 2.1 min (48 atoms, 3×3×3 k-mesh, spin-polarised) on 4 vCPUs (Intel Xeon).", "r²SCAN single point, 2 runs (12 atoms, 1,024 k-points): 7 to 11 s each on 16 vCPUs (AMD EPYC).", "r²SCAN single point (48 atoms, 256 k-points): 6 s on one H100 GPU.", "r²SCAN relaxation in a fixed cell, 2 runs (48 atoms, 3×3×3 k-mesh): 41 s (4 steps) and 2.0 min (6 steps) on 16 vCPUs.", "Together these used 59 vCPU-minutes and 6 s of an H100.", "Its runs, timed or not, include those on the perfect crystal, but not any shared ones behind its elements' energies and its competing phases."]}}